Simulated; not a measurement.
{"molecule": "TiOI2", "what": "The cross section and rate for the ionisation of diiodooxotitanium by electrons, with its polarisability, in the gas", "formula": "I2OTi", "about": "Each species is calculated as one molecule in vacuum, in its lowest form found. Molecules are chosen to fill series, and some have never been made.", "series": ["The ions of MOI2, in the gas", "The ions of Ti(O)X2, in the gas", "The ions of TiOIₙ, in the gas"], "method": {"structure": "The lowest form found of the neutral, a singlet, from starts that the learned potential OrbMol-v2 proposed. It was relaxed in ωB97X-D3(BJ), in PySCF.", "cross_section": "The binary-encounter-Bethe (BEB) model of Kim and Rudd (Phys. Rev. A 50, 3954), a formula with no fitted constant, on the binding and kinetic energies of Hartree–Fock orbitals from PySCF 2.15.1. Those are in def2-TZVP. The level with the largest share (92%) of the orbital that ωB97X-D3(BJ)'s ion lacks is moved to ωB97M-V's vertical ionisation energy, as is any that lies above that, and the others keep Hartree–Fock's energies, which are often too deep. The rates depend strongly on those levels, so they're rougher than the peak. It's the total over all the ions that a collision gives, but leaves out excitation followed by autoionisation. Orbitals of like energies are listed together. Atoms beyond Ne have that basis uncontracted, and SBKJC core potentials, after Huo and Kim (Chem. Phys. Lett. 319, 576). Ionisation from those cores is left out.", "on_G₀W₀'s_levels": "The same sum, on ωB97X-D3(BJ)'s orbitals in that basis, with their binding energies from PySCF's G₀W₀ (density-fitted, by analytic continuation), and with no level moved. Each estimates a band of the photoelectron spectrum, without spin–orbit coupling, though beyond about 20 eV a real band often breaks up into satellites. Levels that DFT puts deeper than 40 eV only keep DFT's energies, and are marked so. A level's make-up is Löwdin's, in the free atoms' orbitals.", "dipole_and_polarisability": "ωB97M-V without its VV10 term, in PySCF, with all electrons in x2c-TZVPPall and diffuse functions. The polarisability is the electronic part alone, from the dipole in small static fields."}, "checks_against_measurements": ["On 1 measured peak cross section of a transition metal's compound, BEB on Hartree–Fock's levels is off by 0.30 Å² (2.0%), but that is too few to judge. BEB on G₀W₀'s levels is off by 9.7%.", "The rates, and the cross sections away from the peak, aren't checked.", "On 23 measured first photoelectron bands of transition metals' compounds (mostly closed shells), G₀W₀ is off by a mean of 0.25 eV (2.6%) and at most 0.7 eV, which passes the limit of 5% that was set beforehand. Their deeper levels aren't checked.", "On 16 measured polarisabilities (of hydrides, halides, three metallocenes and OsO4), ωB97M-V is off by a mean of 0.31 Å³ (3.6%), which passes the limit of 6% that was set beforehand, as do its trends. It had no case like this one, so this counts as unchecked."], "vertical_ionisation_energy_eV": {"ωB97M-V": 9.91, "PBE0-D3(BJ)": 9.58, "r²SCAN-D4": 9.44, "B2GP-PLYP-D3(BJ)": 9.73, "CCSD(T)": 9.83}, "Hartree–Fock_orbitals_[binding_eV,kinetic_eV,electrons]": [[10.4, 14.9, 2, "moved to the ionisation energy"], [10.9, 13.5, 4], [10.9, 14.7, 2], [11.8, 19.3, 2], [12.7, 17.8, 2], [15.0, 58.9, 4], [15.4, 76.4, 2], [24.5, 11.1, 4], [33.8, 86.0, 2], [54.3, 65.8, 6], [84.5, 37.4, 2], [560.6, 794.6, 2]], "BEB_cross_section_Å²": {"10 eV": 0.0177, "12 eV": 0.97, "15 eV": 3.49, "20 eV": 7.19, "30 eV": 11.3, "50 eV": 13.9, "70 eV": 14.0, "100 eV": 13.2, "200 eV": 10.0, "500 eV": 5.74, "1000 eV": 3.45}, "its_peak": {"eV": 62, "Å²": 14.1}, "BEB_rate_coefficient_for_Maxwellian_electrons_m³_per_s": {"kT = 2 eV": {"value": 5.3e-16, "with_the_methods'_highest_and_lowest_ionisation_energies": [5.3e-16, 6e-16]}, "kT = 3 eV": {"value": 4.2e-15, "with_the_methods'_highest_and_lowest_ionisation_energies": [4.2e-15, 4.6e-15]}, "kT = 5 eV": {"value": 2.6e-14, "with_the_methods'_highest_and_lowest_ionisation_energies": [2.6e-14, 2.7e-14]}, "kT = 10 eV": {"value": 1.2e-13, "with_the_methods'_highest_and_lowest_ionisation_energies": [1.2e-13, 1.2e-13]}}, "on_G₀W₀'s_levels": {"G₀W₀_levels_[binding_eV,kinetic_eV,electrons,make-up]": [[10.0, 15.9, 2, "95% I 5p"], [10.4, 13.5, 2, "95% I 5p"], [10.4, 15.6, 2, "92% I 5p"], [10.5, 17.7, 2, "84% I 5p"], [11.0, 20.6, 2, "88% I 5p"], [11.8, 20.0, 2, "77% I 5p"], [13.3, 78.7, 2, "67% O 2p, 22% Ti 3d"], [13.4, 62.9, 4, "70% O 2p, 26% Ti 3d"], [21.0, 11.4, 4, "92% I 5s"], [28.0, 87.8, 2, "81% O 2s"], [46.6, 64.8, 6, "97% Ti 3p", "DFT's"], [71.8, 36.8, 2, "97% Ti 3s", "DFT's"], [524.1, 793.8, 2, "100% O 1s", "DFT's"]], "BEB_cross_section_Å²": {"10 eV": 0.00182, "12 eV": 1.34, "15 eV": 4.26, "20 eV": 8.16, "30 eV": 12.7, "50 eV": 15.4, "70 eV": 15.5, "100 eV": 14.5, "200 eV": 11.0, "500 eV": 6.31, "1000 eV": 3.79}, "its_peak": {"eV": 60, "Å²": 15.6}, "BEB_rate_coefficient_for_Maxwellian_electrons_m³_per_s": {"kT = 2 eV": 6.6e-16, "kT = 3 eV": 5.1e-15, "kT = 5 eV": 3e-14, "kT = 10 eV": 1.3e-13}, "agreement": "Its first level, at 9.99 eV, is 1% below ωB97M-V's vertical ionisation energy without its spin–orbit shift. Its peak is 10% above that on Hartree–Fock's levels, and its rate at kT = 3 eV is 20% above theirs."}, "in_ωB97M-V": {"dipole_moment_D": 0.63, "mean_polarisability_Å³": 16.1}, "atoms_in_ωB97X-D3(BJ)_Å": "Ti 0.000 0.000 0.000; O 0.349 -1.531 0.076; I -2.353 0.559 -0.821; I 1.883 1.601 0.646", "run_times": ["ωB97X-D3(BJ) relaxations of a neutral species, with its vibrations, and its single points in four functionals and with spin–orbit coupling, and its ions at that structure, its Hartree–Fock orbitals and its dipole in small fields, in PySCF (4 atoms): 616 s on 8 vCPUs (AMD EPYC).", "ωB97X-D3(BJ) single points of a neutral and its cation, with the neutral's Hartree–Fock orbitals and G0W0 levels, in PySCF (4 atoms): 105 s on 4 vCPUs (Intel Xeon)."]}